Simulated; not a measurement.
{"formula": "LuRhPo", "space_group": "F-43m", "property": "relaxed structure and formation energy", "method": {"name": "r²SCAN", "program": "our DFT code", "known_error": "On compounds other than oxides and halides in our tests, it missed measured formation enthalpies by 0.06 eV per atom and volumes by 1.6% on average."}, "notes": ["A learned potential took the relaxation's first steps, and DFT finished it. No distortion of lower symmetry was looked for, except any that an order of spins or orbitals brings, so the crystal may be unstable against one.", "The hull is built from a list of measured and predicted phases of these elements, in the same method. Most of those were relaxed by a learned potential and then loosely by DFT, which in a few left the potential's cell as it was.", "In our tests the cohesive energies of 22 transition metals missed by 0.4 eV per atom on average, and a compound carries its elements' errors in proportion.", "Without spin–orbit coupling, which lowers free atoms of Tl, Pb, Bi and Po, the cohesive energy is too high.", "The density takes Po's mass number as 209.", "The states at the Fermi level are averaged over about 0.1 eV.", "Our list of phases has no other structure of this formula, so none was compared.", "Nearly all the compounds of Po from which the hull is built are copies of like elements' compounds, so a missing competing phase is likelier than usual.", "Polonium has no stable isotope, so this crystal is radioactive."], "values": {"formation_energy_eV_per_atom": -0.949, "energy_above_hull_meV_per_atom": 0, "cohesive_energy_eV_per_atom": 4.93, "band_gap_eV": 0.0, "states_at_fermi_level_per_eV_per_atom": 0.05, "unenhanced_sommerfeld_coefficient_mJ_per_K2_per_mol_of_atoms": 0.12, "density_g_per_cm3": 11.48, "volume_Å3_per_atom": 23.47, "magnetic_order": "none", "formation_energy_with_spin_orbit_eV_per_atom": -0.856, "band_gap_with_spin_orbit_eV": 0.0, "states_at_fermi_level_with_spin_orbit_per_eV_per_atom": null, "dimensions_of_bonding": 3, "is_polar": false, "nearest_neighbours_Å": {"Lu–Rh": 2.84, "Rh–Po": 2.84}, "neighbours": {"Lu": "4 Rh at 2.84 Å and 6 Po at 3.28 Å", "Rh": "4 Po at 2.84 Å and 4 Lu at 2.84 Å", "Po": "4 Rh at 2.84 Å and 6 Lu at 3.28 Å"}, "lowest_mixture_of_other_formulas": [{"formula": "Lu2Po3", "space_group": "Fddd", "share_of_atoms": 0.556, "formation_energy_eV_per_atom": -1.22, "structure_is_by_analogy": true}, {"formula": "LuRh2", "space_group": "Fd-3m", "share_of_atoms": 0.267, "formation_energy_eV_per_atom": -0.79, "structure_is_from": "the Materials Project"}, {"formula": "LuRh7", "space_group": "Fm-3m", "share_of_atoms": 0.178, "formation_energy_eV_per_atom": -0.301, "structure_is_from": "Alexandria"}], "energy_above_that_mixture_meV_per_atom": -7}, "structure": {"cell": {"a": 6.555}, "sites": [["Lu", "4a", 0, 0, 0], ["Rh", "4c", 0.25, 0.25, 0.25], ["Po", "4b", 0.5, 0.5, 0.5]], "relaxed_in": "r²SCAN", "before_relaxation": {"source": "a calculated one, made by putting other elements into a structure from the Materials Project or the Crystallography Open Database, with its cell estimated from like compounds, by learned potentials and a fit to DFT's volumes", "space_group": "F-43m", "cell": {"a": 6.544}, "sites": [["Lu", "4a", 0, 0, 0], ["Rh", "4c", 0.25, 0.25, 0.25], ["Po", "4b", 0.5, 0.5, 0.5]]}}, "notes_on_the_results": {"notes": ["The values with spin–orbit coupling rest on a further run, with no atom moved. All the others leave it out. In our tests on six compounds, our DFT code and VASP differed by 0.01 eV per atom on average in the coupling's effect on the formation energy. The states vary steeply with energy near the Fermi level, so their average can be far from the density at that level itself.", "The formation energy is relative to hcp Lu (ferromagnetic in r²SCAN, unlike the real metal; the moments lower that metal by about 25 meV per Lu atom), fcc Rh and simple cubic Po.", "The relaxed crystal is itself among the listed phases, one built by analogy with a form of ScRhTe.", "No lower state came from starting with parallel spins.", "It has no gap, as the valence and conduction bands overlap, by at least 0.25 eV.", "With spin–orbit coupling it has no gap, as the valence and conduction bands overlap by at least 0.28 eV. Without it there is none, as they overlap by at least 0.25 eV. The two overlaps come from different k-points, so a change in them needn't all be the coupling's."]}, "run_times": {"relaxation_and_ground_state": ["The learned potential PET-MAD, first guess at the structure, which DFT may not use (3 atoms): 16 s on 4 vCPUs (AMD EPYC).", "Our DFT code, r²SCAN single point, 4 runs (3 atoms): from 7 s (432 k-points, light settings) to 24 s (432 k-points, spin-polarised, light settings) on 4 vCPUs (Intel Xeon), summing to 55 s.", "Our DFT code, r²SCAN relaxation, 2 runs (3 atoms): 44 s (8×8×8 k-mesh, 6 steps) and 51 s (14×14×14 k-mesh, 2 steps) on 4 vCPUs (Intel Xeon).", "Our DFT code, r²SCAN single point with band energies, 4 runs (3 atoms, 9×9×9 k-mesh): from 9 s (bands at 7 k-points) to 42 s (bands at 333 k-points) on 4 vCPUs (Intel Xeon), summing to 81 s.", "Our DFT code, r²SCAN single point with density of states (3 atoms, 2,000 k-points): 26 s on 4 vCPUs (Intel Xeon).", "Our DFT code, r²SCAN+SOC single point with density of states (3 atoms, 2,000 k-points): 28 s on 16 vCPUs (Intel Xeon).", "Our DFT code, r²SCAN+SOC single point with band energies (3 atoms, 2,000 k-points, bands at 9 k-points): 93 s on 4 vCPUs (Intel Xeon).", "Together these used 32 vCPU-minutes."]}}